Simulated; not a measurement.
{"formula": "SnNb6S8", "space_group": "P-3", "property": "Bader charges", "method": {"name": "r²SCAN, with Bader's analysis of the density", "program": "our DFT code", "known_error": "In our tests on over 100 crystals, our DFT code's and VASP's mean charges of an element differed by 0.01 e in the median, and by about 0.3 e at most, in perchlorates, where our DFT code's match a calculation with all the electrons."}, "notes": ["Sites are numbered by element in the order of the structure's list, and are given only where an element's atoms differ by 0.05 e or more.", "A Bader charge is not an oxidation state: in a salt it's usually smaller, and in an alloy it also counts how the atoms share the space.", "Our own script averages the atoms' charges, and gives any maximum of the density on a bond between two like atoms of a non-metal or metalloid to those atoms.", "Electrons between the atoms, as in an electride, count as an atom's unless the density has a maximum there.", "The values leave out spin–orbit coupling."], "structure": {"cell": {"a": 9.639, "c": 3.384}, "sites": [["Sn", "1a", 0, 0, 0], ["Nb", "6g", 0.1103, 0.4866, 0.249], ["S", "2d", "1/3", "2/3", 0.7494], ["S", "6g", 0.0562, 0.7146, 0.2509]], "relaxed_in": "r²SCAN", "starting_structure": "a calculated one from the Materials Project"}, "values": {"mean_charges_e": {"Sn": 0.78, "Nb": 1.37, "S": -1.12}, "charges_of_unlike_sites_e": {"S1": -1.27, "S2": -1.07}, "mean_basin_volumes_Å3": {"Sn": 26.8, "Nb": 13.3, "S": 20.7}}, "ground_state": {"method": "r²SCAN", "program": "our DFT code", "energy_above_hull_meV_per_atom": 50, "magnetic_order": "none"}, "run_times": {"this_property": ["Our DFT code, r²SCAN single point with Bader charges (15 atoms, 375 k-points): 14 s on 16 vCPUs (AMD EPYC)."]}}